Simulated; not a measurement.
{"formula": "K3YbV2O8", "space_group": "P-3m1", "property": "lattice thermal conductivity", "of": {"temperature_K": 600}, "method": {"name": "the phonons' Boltzmann equation by relaxation times, with three-phonon and isotope scattering but none by spins, and wave-like tunnelling between branches, on forces from r²SCAN", "program": "The DFT code and phono3py 4.13, with our own scripts for the force constants", "known_error": "In our tests near 300 K, some in PBEsol, crystals that were too anharmonic for this method or had imaginary modes came out at 0.3 to 4 times the measured value."}, "notes": ["The crystal is taken as perfectly ordered, and any mixing of its elements on one kind of site, as in a solid solution, would usually lower the conductivity, and greatly if their masses differ widely.", "The forces are those of the ferromagnetic state that was calculated, at 0 K. Heat that the spins carry is left out, and so is their scattering of phonons. That scattering would lower the lattice's part, above all where the spins are disordered. In our test at 300 K, MnF₂, MnO and MnTe, and NiO and Fe₂O₃ with a U, came out at 0.7 to 1.4 times their measured conductivities, but Cr₂O₃ at 3.4 times.", "An element's sites are numbered in the order in which the structure lists them.", "The values leave out spin–orbit coupling.", "The remaining notes are on the crystal's structure and ground state.", "r²SCAN binds trivalent Yb too weakly, by about 0.6 eV for each Yb atom beyond its usual error, and divalent YbCl₂ by 0.4, in our tests against measurement. It also puts Yb's filled 4f levels too high, which narrows the gap of a compound of divalent Yb or closes it.", "Beside the open 4f shell of trivalent Ce, Eu or Yb, the gap in r²SCAN usually opens at the 4f levels, and was 4 to 8 times too narrow in our tests on five oxides.", "r²SCAN can choose the wrong magnetic order, or give one to a crystal that really has none."], "caution": "Some of these results are doubtful; see the notes after them.", "values": {"conductivity_W_per_m_K": null}, "structure": {"cell": {"a": 5.884, "c": 7.486}, "sites": [["K", "1a", 0, 0, 0], ["K", "2d", "1/3", "2/3", 0.3182], ["Yb", "1b", 0, 0, 0.5], ["V", "2d", "1/3", "2/3", 0.7575], ["O", "2d", "1/3", "2/3", 0.9772], ["O", "6i", 0.1741, 0.8259, 0.6755]], "relaxed_in": "r²SCAN", "starting_structure": "a calculated one from the Materials Project"}, "ground_state": {"method": "r²SCAN", "program": "dft", "energy_above_hull_meV_per_atom": 0, "magnetic_order": "ferromagnetic", "kind_of_order_is_decided_in_this_method": false}, "notes_on_the_results": {"notes": ["The conductivity isn't settled, since the fitted force constants give imaginary phonons, among them one of 50i cm⁻¹ at A (in the Brillouin zone of P-3m1), with 66% of its kinetic energy on O (46% on O2 and 19% on O1) and 30% on K (27% on K1), so the crystal is probably unstable at 0 K in this method.", "With the imaginary modes simply left out, phono3py gives 1.0 W/(m K) at 600 K, as a mean over directions, with principal values from 0.93 to 1.2. That is by relaxation times and tunnelling, and without four-phonon scattering. It may be far off, and counts as no value. In our test in DFT, five real crystals with modes of up to 110i cm⁻¹ came out at 0.3 to 1.9 times their measured conductivities.", "Its harmonic spectrum, by frozen waves, isn't settled, since in the runs for the forces the crystal didn't keep the energy or the gap with which it relaxed. So its stability isn't known, and the same may have spoilt the numbers here.", "The remaining notes are on the crystal's structure and ground state.", "The magnetic order is undecided, since the runs disagree on how the lowest states rank.", "The magnetic order is in doubt, since the runs that ranked the orders may have filled the orbitals differently.", "An earlier run with moments ended about 22 meV per atom below the ground state that is given, in a state of the electrons that the final runs didn't find again. So the crystal's energy is probably too high by about that, and the differences between its magnetic orders are in doubt."]}, "run_times": {"this_property": ["Drawing of randomly displaced supercells: 2 s on 4 vCPUs (Intel Xeon).", "r²SCAN single point, 90 runs (spin-polarised): from 23 s (42 atoms, 9 k-points) to 2.0 min (70 atoms, 18 k-points) on 16 vCPUs (AMD EPYC), summing to 75 min.", "PBEsol+U single point, 5 runs (14 atoms, spin-polarised): from 9 s (36 k-points, light settings) to 44 s (240 k-points) on 4 vCPUs (AMD EPYC), summing to 92 s.", "PBEsol+U search for the lowest filling of the orbitals, 2 runs (14 atoms, 18 k-points, spin-polarised, light settings): 9 to 36 s each on 4 vCPUs (AMD EPYC).", "PBEsol+U relaxation (14 atoms, 48 k-points, spin-polarised, 6 steps): 49 s on 4 vCPUs (AMD EPYC).", "PBEsol+U single point with band energies (14 atoms, 240 k-points, bands at 38 k-points, spin-polarised): 19 s on 16 vCPUs (AMD EPYC).", "PBEsol+U single point with band energies (14 atoms, 240 k-points, bands at 13 k-points, spin-polarised): 39 s on 4 vCPUs (AMD EPYC).", "PBEsol+U DFPT permittivity and Born charges with their ground state (14 atoms, 100 k-points, 144-point k-mesh for the field's response in a reduced basis, spin-polarised): 2.3 min on 16 vCPUs (AMD EPYC).", "phono3py, harmonic phonons, after a fit of force constants to given forces (14 atoms, 567 q-points): 41 s on 16 vCPUs (AMD EPYC).", "phono3py, phonon Boltzmann transport by relaxation times with three-phonon scattering, after a fit of force constants to given forces (14 atoms, 567 q-points): 2.2 min on 16 vCPUs (AMD EPYC).", "Together these used 22 vCPU-hours."]}}